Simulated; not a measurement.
{"material": "amorphous Sn₄₂Zn₂₇Al₂₅Ga₆ oxide", "family": "amorphous oxide semiconductors", "design": {"base": "Sn", "second": "Zn", "second_percent": 27, "third": "Ga", "third_percent": 6, "fourth": "Al", "fourth_percent": 25}, "nominal_atomic_percent": {"Al": 9.71, "Ga": 2.33, "O": 61.17, "Sn": 16.31, "Zn": 10.49}, "method": "One cell of this glass, which learned potentials quenched from the melt and DFT then relaxed. One cell's values scatter about the glass's. Springs kept the hot anions from pairing. So fast a quench leaves more disorder than a real glass has, and the composition may really crystallise or unmix. VASP then calculated the cells in r²SCAN+rVV10 at one k-point, without spin. A cell counts as relaxed if no force is over 0.15 eV/Å. A learned potential proposes how the ions follow a strain or a field, and directions in which it slides are pinned. That can leave one cell's modulus a fifth too high. The moduli are Voigt's averages, an upper bound. Neighbours are counted within 1.32 times the cation's usual distance to its three nearest anions, and their means are over the cations. The mean bond length averages each kind of bond's median. The formation energy is from the elements' crystals and molecules, whose runs had their own cutoff and k-meshes, with no correction. The electrons' responses are plain r²SCAN's. ε∞ is from our DFT code, by perturbation theory on a 3×3×3 mesh, with the cells as VASP had relaxed them. The ions' part of κ is VASP's, with Born charges from a finite field at one k-point. The spectrum is VASP's, of independent electrons on a 3×3×3 mesh, with the empty bands raised by HSE06's shift. Tauc's line is fitted where α is 30,000 to 200,000 per cm, and no gap is given where it ends well below the cells' lowest transitions. The index is at 633 nm, from our DFT code's ε∞, with that spectrum's dispersion.", "check_against_measurements": {"summary": "Against measurements on dense films and bulk glasses of oxides and oxynitrides, this method's mean error, and its root-mean-square error in a change, were: density 1% low and 5% (45 cases); Young's modulus 18% low and 21% (29 cases); index 1% high and 3% (34 cases); dielectric constant κ 3% low and 37% (76 cases); Tauc gap 13% low and 23% (31 cases, and 1 with no value). Over amorphous materials of all sorts, they were 1% high and 2% for 50 bond lengths, and 1% high and 13% for 53 coordination numbers. No formation energy or thermal conductivity was compared. Those cases had ε∞ from VASP's finite field at one k-point, so the index and κ with our DFT code's ε∞ haven't been compared with measurements.", "properties": {"density": {"bar": "met", "least_change_taken_as_resolved": "12%"}, "Young's modulus": {"bar": "missed, with an error in a change of 21% (23% among films), against a bar of 11% and 64% for predicting no change", "least_change_taken_as_resolved": "26%"}, "refractive index": {"bar": "missed, with an error in a change of 4.1% among films, against a bar of 3.5% and 19% for predicting no change", "least_change_taken_as_resolved": "7%"}, "dielectric constant κ": {"bar": "missed, with an error in a change of 37% (45% among films), against a bar of 15% and 90% for predicting no change", "least_change_taken_as_resolved": "57%"}, "mean bond length": {"bar": "missed, with an error in a change of 2.7% among films, against a bar of 2% and 22% for predicting no change", "least_change_taken_as_resolved": "4%"}, "mean coordination number": {"bar": "missed, with an error in a change of 13% (15% among films), against a bar of 10% and 69% for predicting no change", "least_change_taken_as_resolved": "17%"}}}, "atoms_in_the_cell": {"Al": 9, "Ga": 3, "O": 60, "Sn": 16, "Zn": 10}, "density_g_per_cm3": 5.679, "youngs_modulus_gpa": 133.061, "mean_coordination": 5.079, "mean_bond_length_angstrom": 1.978, "formation_energy_ev_per_atom": -2.082, "static_dielectric_constant": 12.661, "refractive_index": 1.991, "bulk_modulus_gpa": 113.953, "shear_modulus_gpa": 50.966, "electronic_dielectric_constant": 3.827, "hse06_gap_between_levels_at_gamma_ev": 2.907, "failures": [], "structure_from_the_learned_potential": {"cubic_cell_side_angstrom": 10.517, "positions_angstrom": {"Al": [[3.208, 5.32, 2.79], [2.628, 4.312, 8.871], [3.729, 10.355, 7.608], [9.601, 8.268, 1.395], [0.28, 6.215, 9.966], [8.113, 3.083, 2.69], [0.754, 2.869, 0.343], [4.543, 4.723, 0.616], [0.955, 6.851, 5.184]], "Ga": [[7.492, 2.704, 5.486], [10.041, 1.482, 5.19], [9.609, 1.738, 8.307]], "O": [[4.312, 6.076, 3.897], [3.908, 3.855, 2.121], [0.77, 8.006, 9.266], [3.462, 7.826, 9.308], [3.757, 3.038, 4.517], [0.617, 7.109, 1.102], [0.053, 10.273, 5.158], [4.592, 1.615, 8.25], [5.741, 0.449, 10.429], [0.828, 2.697, 5.11], [10.189, 6.909, 3.812], [2.173, 0.604, 3.649], [2.389, 3.071, 10.128], [6.968, 6.437, 4.134], [3.143, 5.975, 1.15], [10.277, 3.452, 8.212], [2.492, 6.286, 6.249], [5.211, 8.795, 4.698], [7.984, 3.769, 0.964], [2.575, 3.52, 7.341], [5.915, 5.716, 1.188], [7.09, 4.396, 8.972], [0.818, 2.245, 1.998], [0.228, 4.603, 0.517], [3.385, 0.784, 6.095], [10.491, 5.472, 5.858], [2.118, 7.981, 4.273], [9.292, 9.129, 10.405], [5.237, 3.055, 0.161], [3.677, 1.013, 1.498], [7.851, 1.581, 8.932], [8.352, 7.38, 6.267], [2.984, 8.914, 6.754], [2.65, 0.123, 9.069], [7.774, 1.475, 1.76], [6.638, 6.988, 9.316], [9.658, 9.646, 2.523], [9.169, 6.147, 9.303], [5.22, 4.385, 6.547], [7.87, 9.402, 7.681], [7.859, 9.735, 5.065], [5.325, 7.003, 6.693], [9.167, 4.389, 3.345], [6.025, 1.735, 6.026], [8.637, 1.774, 3.983], [1.613, 4.806, 3.307], [1.526, 5.655, 8.848], [4.202, 4.999, 9.32], [6.672, 3.423, 3.778], [1.556, 9.565, 0.887], [5.757, 0.691, 3.314], [0.509, 7.966, 6.539], [6.854, 9.051, 2.105], [7.923, 4.423, 6.114], [8.69, 6.697, 1.498], [5.407, 9.824, 7.234], [4.241, 8.403, 1.782], [8.824, 1.766, 6.527], [0.01, 1.462, 10.061], [10.38, 0.019, 7.886]], "Sn": [[0.598, 10.028, 9.685], [7.009, 2.18, 0.046], [10.454, 5.518, 2.327], [2.049, 2.617, 3.537], [9.497, 9.22, 6.476], [7.899, 10.449, 3.162], [7.612, 5.617, 0.095], [2.706, 7.881, 0.613], [4.157, 2.663, 6.491], [3.836, 1.554, 10.116], [6.618, 8.496, 6.203], [2.081, 7.455, 7.879], [5.147, 10.139, 1.674], [5.696, 5.6, 8.107], [3.801, 7.486, 5.256], [8.727, 5.857, 4.901]], "Zn": [[8.118, 8.225, 9.192], [4.98, 0.221, 5.053], [0.869, 0.102, 2.381], [8.808, 4.655, 7.909], [6.109, 7.202, 2.54], [5.78, 5.001, 4.727], [6.594, 0.71, 7.786], [0.826, 3.956, 6.605], [1.981, 9.895, 5.138], [5.043, 2.546, 3.02]]}}, "structure_relaxed_by_dft": {"cubic_cell_side_angstrom": 10.506, "positions_angstrom": {"Al": [[3.196, 5.329, 2.794], [2.616, 4.301, 8.864], [3.729, 10.335, 7.601], [9.586, 8.264, 1.4], [0.273, 6.213, 9.952], [8.108, 3.087, 2.685], [0.739, 2.874, 0.342], [4.516, 4.708, 0.624], [0.953, 6.84, 5.168]], "Ga": [[7.493, 2.691, 5.478], [10.054, 1.485, 5.169], [9.607, 1.743, 8.296]], "O": [[4.323, 6.072, 3.884], [3.861, 3.837, 2.129], [0.76, 7.995, 9.246], [3.46, 7.8, 9.293], [3.769, 3.042, 4.52], [0.611, 7.104, 1.1], [0.062, 10.256, 5.133], [4.585, 1.601, 8.245], [5.746, 0.446, 10.413], [0.84, 2.716, 5.089], [10.168, 6.912, 3.81], [2.182, 0.617, 3.646], [2.38, 3.065, 10.122], [6.958, 6.437, 4.14], [3.135, 5.966, 1.148], [10.277, 3.462, 8.215], [2.488, 6.27, 6.236], [5.212, 8.78, 4.683], [7.975, 3.773, 0.967], [2.576, 3.506, 7.337], [5.89, 5.701, 1.195], [7.071, 4.392, 8.974], [0.815, 2.255, 1.997], [0.223, 4.603, 0.515], [3.388, 0.777, 6.089], [10.473, 5.472, 5.857], [2.123, 7.954, 4.247], [9.286, 9.126, 10.397], [5.218, 3.042, 0.189], [3.662, 0.978, 1.489], [7.843, 1.597, 8.916], [8.344, 7.373, 6.27], [2.988, 8.897, 6.739], [2.643, 0.108, 9.058], [7.778, 1.481, 1.75], [6.61, 6.993, 9.319], [9.653, 9.641, 2.521], [9.146, 6.143, 9.301], [5.209, 4.378, 6.555], [7.874, 9.406, 7.672], [7.852, 9.722, 5.049], [5.323, 6.99, 6.682], [9.155, 4.391, 3.346], [6.022, 1.724, 6.02], [8.631, 1.779, 3.974], [1.604, 4.827, 3.319], [1.522, 5.649, 8.838], [4.191, 4.979, 9.318], [6.666, 3.425, 3.767], [1.552, 9.55, 0.887], [5.76, 0.69, 3.297], [0.51, 7.961, 6.521], [6.86, 9.032, 2.091], [7.91, 4.418, 6.113], [8.677, 6.694, 1.499], [5.404, 9.796, 7.238], [4.24, 8.384, 1.781], [8.833, 1.757, 6.517], [0.004, 1.458, 10.056], [10.38, 0.016, 7.869]], "Sn": [[0.593, 10.016, 9.674], [6.999, 2.185, 0.042], [10.439, 5.518, 2.326], [2.068, 2.627, 3.521], [9.491, 9.222, 6.458], [7.894, 10.445, 3.15], [7.59, 5.621, 0.107], [2.702, 7.87, 0.612], [4.16, 2.653, 6.488], [3.824, 1.541, 10.107], [6.615, 8.488, 6.196], [2.072, 7.445, 7.861], [5.155, 10.116, 1.662], [5.68, 5.598, 8.108], [3.804, 7.473, 5.248], [8.711, 5.854, 4.903]], "Zn": [[8.098, 8.227, 9.19], [4.975, 0.217, 5.032], [0.876, 0.114, 2.374], [8.8, 4.663, 7.904], [6.072, 7.19, 2.555], [5.776, 4.986, 4.739], [6.603, 0.689, 7.782], [0.834, 3.962, 6.598], [1.991, 9.884, 5.125], [5.047, 2.548, 3.01]]}}, "run_times": ["r²SCAN response to a field in our DFT code, 4 runs (98 to 103 atoms): 23 to 29 s each on one H100."]}